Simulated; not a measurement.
{"formula": "Cs8AmO6", "space_group": "R-3", "property": "electric field gradients and quadrupole couplings", "method": {"name": "r²SCAN+rVV10", "program": "dft", "known_error": "In our tests on 74 crystals, none a known magnet or with a U, 83 quadrupole couplings lay typically 10% from the measured ones, but small ones can be far off, and in four salts with nearly degenerate d orbitals Fe's Mössbauer splittings were mostly 1.6 to 3 times too large."}, "notes": ["The gradients are for atoms at rest. Vzz is the tensor's principal value of largest size. A coupling is the size of eQVzz/h, for the isotope's tabulated quadrupole moment Q (Stone, IAEA, INDC(NDS)-0833, 2021). A site's number counts its element's sites in the structure's order.", "Spin–orbit coupling is left out, which can move the gradients at and beside Am. In our tests it moved some heavy elements' by next to nothing, and Bi's in Bi₂Se₃ by over half.", "The gradients are those of the magnetic state, whose order, uneven filling of the orbitals or slight distortion can give a site a gradient or an asymmetry that the structure's symmetry forbids. Where it makes a site's atoms differ, the largest is given. An NQR line leaves out the hyperfine field of that order, which would split it.", "The remaining notes are on the crystal's structure and ground state.", "Nearly all the compounds of Am from which the hull is built are copies of like elements' compounds, so a missing competing phase is likelier than usual.", "A partly filled 5f shell has several states in r²SCAN, and a calculation can end in one that is up to 0.1 eV per atom above the lowest, with another gap and another ranking of the magnetic orders. In our tests against measurement, r²SCAN bound trivalent americium too weakly, by about 0.8 eV for each Am atom, and tetravalent by 0.4. So it can make americium divalent where it really isn't.", "r²SCAN puts the filled 5f levels of americium too high and the empty ones too low, so the real gap may be much wider than r²SCAN's, as it was by 1.5 to 2 eV in our tests of three dioxides.", "The ground state's two gaps alone don't show whether spin–orbit coupling has inverted the bands.", "With spin–orbit coupling a gap in r²SCAN+rVV10 is usually too narrow, unless the bands are inverted, so it needn't be nearer the real one than the gap without.", "r²SCAN+rVV10 can choose the wrong magnetic order, or give one to a crystal that really has none."], "caution": "The crystal's structure or ground state is in some doubt; see the notes after the results.", "values": {"sites": {"Cs1": {"Vzz_1e21_V_per_m2": 17.2, "asymmetry": 0.0, "isotope": "133Cs", "quadrupole_coupling_size_MHz": 1.43, "highest_NQR_line_MHz": 0.306}, "Cs2": {"Vzz_1e21_V_per_m2": -10.4, "asymmetry": 0.4, "isotope": "133Cs", "quadrupole_coupling_size_MHz": 0.862, "highest_NQR_line_MHz": 0.182}, "Am": {"Vzz_1e21_V_per_m2": null}, "O": {"Vzz_1e21_V_per_m2": 2.55, "asymmetry": 0.17, "Vzz_axis": "at 12° to its shortest bond (to Am)", "isotope": "17O", "quadrupole_coupling_size_MHz": 1.58, "highest_NQR_line_MHz": 0.471}}}, "structure": {"cell": {"a": 7.134, "c": 27.715}, "sites": [["Cs", "6c", 0, 0, 0.3333], ["Cs", "18f", 0.0082, 0.3324, 0.2285], ["Am", "3a", 0, 0, 0], ["O", "18f", 0.0017, 0.2517, 0.0514]], "relaxed_in": "r²SCAN+rVV10", "starting_structure": "a guess, made by putting other elements into another crystal's structure, with its cell estimated from like compounds, by learned potentials and a fit to DFT's volumes"}, "ground_state": {"method": "r²SCAN+rVV10", "program": "dft", "energy_above_hull_meV_per_atom": 37, "magnetic_order": "antiferromagnetic", "kind_of_order_is_decided_in_this_method": false}, "notes_on_the_results": {"notes": ["In 10²¹ V/m², Vzz comes out as −23.5 (asymmetry 0.00) at Am. That isn't given as a value, since the f shell may be partly filled, and this calculation can't be relied on for which of its orbitals are filled.", "By Löwdin's projections, O's p orbital along the axis of Vzz holds 1.58 electrons, and the two across it 1.63 each on average. These counts move charge from anions to cations, so they compare only between sites with like neighbours, and to about 0.03 electron. In our tests an imbalance of under 0.2 electron followed the gradient poorly.", "The remaining notes are on the crystal's structure and ground state.", "The ground state's moments on americium are the spins alone, without the orbital moments that spin–orbit coupling brings. The real moments on americium, and their order, may be quite different, or they may vanish.", "The magnetic order is undecided, since the lowest states are too close to rank with confidence. The spins lie 7.1 Å or more apart and hardly couple, so they would be paramagnetic at all but the lowest temperatures."]}, "run_times": {"this_property": ["r²SCAN+rVV10 single point with electric field gradients (30 atoms, 54 k-points, spin-polarised): 2.4 min on 16 vCPUs (Intel Xeon).", "r²SCAN+rVV10 single point (30 atoms, 54 k-points, spin-polarised): 2.6 min on 16 vCPUs (Intel Xeon).", "Together these used 79 vCPU-minutes."]}}